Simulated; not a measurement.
{"formula": "Ba6Sn2OS", "space_group": "Fm-3m", "property": "orbital make-up of the electronic states", "method": {"name": "r²SCAN+rVV10, with Löwdin's projections of the states", "program": "our DFT code", "known_error": "In our tests on 61 crystals, our DFT code and VASP agreed within 0.05 eV on a centre and 1 point on a share nine times in ten, but another choice of orbitals often changes a share by 10 to 60% of itself, and typically moves a centre by 0.1 eV, or by 0.3 for an early metal's d and 0.7 for a metal's p."}, "notes": ["Our DFT code projects the states on free atoms' orbitals, made orthogonal by Löwdin's method, and our own script averages over energy, so counts and shares are approximate.", "A shell's centre is the mean energy of the middle 80% of its filled states, over all its element's atoms, and its marks are the means around their 10% and 90% points. Its count includes its share of the bonds, so a formally empty shell has one too.", "What a shell has below the lowest energy that is counted, as in the 2s bands of N, O and F, is left out, so its count can be short.", "Energies are from the Fermi level, and states are counted down to −12 eV, or −17 for Ba 5p and Sn 5s. A shell may have gaps between its marks, so its centre is a mean and needn't be a level. Weight in a distant band can pull a mark far out, and the centre too.", "Densities of states are of both spins, and are converged to about 5%, except beside narrow peaks and in dips. Those at the Fermi level are averaged over about 0.1 eV, so beside a steep edge they take in its tail.", "The rest of the states lies in shells that aren't named, such as most elements' outer s, or in no orbital, as between the atoms. Most metals' empty p shells aren't projected on, so their neighbours' counts and shares take in part of that weight.", "The empty d shell of Ba is projected on for the shares, and not for the counts.", "The d shell of Ba is wide enough to take in part of the neighbours' states, so its weight at the Fermi level can be too high.", "These states are calculated without spin–orbit coupling, which would split Ba 5p and Sn 5p."], "caution": "Some of these results are doubtful; see the notes after them.", "values": {"filled_shells": {"Ba 5p": {"electrons_per_atom": 5.9, "centre_eV": -14.46, "lower_mark_eV": -14.9, "upper_mark_eV": -14.0}, "Sn 5s": {"electrons_per_atom": 1.7, "centre_eV": -6.4, "lower_mark_eV": -6.5, "upper_mark_eV": -6.3}, "Sn 5p": {"electrons_per_atom": 4.2, "centre_eV": -1.09, "lower_mark_eV": -1.7, "upper_mark_eV": -0.7}, "O 2p": {"electrons_per_atom": 5.3, "centre_eV": -4.35, "lower_mark_eV": -4.9, "upper_mark_eV": -3.5}, "S 3p": {"electrons_per_atom": 5.3, "centre_eV": -4.02, "lower_mark_eV": -4.8, "upper_mark_eV": -3.5}}, "states_at_the_fermi_level_per_eV_per_atom": 0.02, "mean_states_per_eV_per_atom_in_ranges_from_the_fermi_level": {"−1.5 to 0 eV": 0.62, "−0.3 to 0 eV": 0.014, "0 to 0.3 eV": 0.24, "0 to 1.5 eV": 0.71}, "shares_at_the_fermi_level_percent": {"Ba 5d": 92, "Sn 5p": 4, "the rest": 4}, "states_at_the_fermi_level_per_eV_per_atom_of_its_element": {"Ba 5d": 0.03, "Sn 5s": 0.0, "Sn 5p": 0.004, "O 2p": 0.0, "S 3p": 0.0}}, "structure": {"cell": {"a": 11.356}, "sites": [["Ba", "24e", 0.2374, 0, 0], ["Sn", "8c", 0.25, 0.25, 0.25], ["O", "4a", 0, 0, 0], ["S", "4b", 0.5, 0.5, 0.5]], "relaxed_in": "r²SCAN+rVV10", "starting_structure": "a calculated one from the Alexandria database"}, "ground_state": {"method": "r²SCAN+rVV10", "program": "our DFT code", "energy_above_hull_meV_per_atom": 89, "magnetic_order": "none"}, "notes_on_the_results": {"notes": ["Averaged over about 0.1 eV, the curve that gives the ranges' means has 0.066 at its own Fermi level, so the figures at the Fermi level depend much on how the states are smeared and sampled.", "Within 1.5 eV of the Fermi level the density of states, per eV and atom and averaged over about 0.1 eV, is highest (1.47) at −0.80 eV. It stays above half of that from −1.33 to −0.63 eV. Within 1.5 eV of the Fermi level it is lowest (0.011) at −0.15 eV.", "The remaining notes are on the crystal's structure and ground state.", "The ground state's bands, in r²SCAN+rVV10, touch or overlap only slightly, and that functional can close a real gap."]}, "run_times": {"this_property": ["Our DFT code, r²SCAN+rVV10 single point with density of states, 2 runs (10 atoms, 6×6×6 k-mesh, 10×10×10 k-mesh for the density of states): 15 to 17 s each on 16 vCPUs (AMD EPYC).", "Of these, the runs added for the analysis of the shells (methods run: r²SCAN+rVV10) used 4.5 vCPU-minutes.", "Of these, the runs added for the analysis of the Fermi level (methods run: r²SCAN+rVV10) used 4.0 vCPU-minutes.", "A calculation may also rest on runs that weren't added for it."]}}